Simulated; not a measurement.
{"film": "amorphous In–Zn oxide (In:Zn = 5:1)", "defect": "one added H", "method": "Plane-wave PAW DFT in VASP 6.6.1, with the potentials In_d, Ga_d_GW, Zn, O and H, at 450 eV, in a periodic amorphous cell of about 72 metal atoms, made self-consistent at the one k-point (¼, ¼, ¼). Each run begins with a rough one in PBEsol, which in a charged cell gives a BRMIX warning, as it starts from neutral atoms. Every run is a single point at a structure that r²SCAN relaxed in our DFT code, in a cell that a learned potential had quenched. A defect's structure is a minimum from a search about one site. It needn't be the lowest there, nor its charge the stable one. The cell has one defect for about 100 O, and a uniform background cancels any charge. Its O are matched to the perfect film's by the least movement, which also names any vacant site, and a distance from the defect is from the nearest of that site and its H. The O K edge is the absorption of X-rays by one O's 1s electron, in the dipole approximation, as the mean of three polarisations. The cell is made self-consistent, without spin, with a whole 1s electron or half of one taken from that O and from the cell, in the meta-GGA r²SCAN or LAK. With that density held, the empty levels are found at four special k-points. A line's energy is its level, plus the cost in total energy of the whole hole in the same functional, plus one constant for each method, which puts crystalline ZnO's highest peak at 537.6 eV, the median of seven published spectra, which span 1.1 eV. Lines are Gaussians, 1 eV wide at half height, and there are no vibrations or excitations of a second electron. Everything is for 528 to 548 eV. The edge is where the cross-section first reaches 0.25 Mb, the mean energy is weighted by it, and a peak is a maximum that stands out by 3% of the highest. An initial-state shift is the depth of r²SCAN's 1s level with no hole, less the mean in the perfect cell. For that, the levels of the half of the atoms that lie furthest from the defect are aligned with the perfect cell's. The O is the hydroxyl's, or at a vacancy the one within 4 Å whose level the vacancy changes most, up or down. It's compared with the O at the same site of the perfect film. A film's spectrum would be the mean over all its O. The initial-state shifts aren't corrected for the charged defect's periodic images or background. In, Ga and Zn count as bonded to O within 2.65, 2.35 and 2.5 Å, and to H within 2.45, 2.2 and 2.25, and H to O within 1.3.", "film's_making": "The film is modelled by 7 cubic, periodic and stoichiometric cells of 174 atoms, with no surface and no hydrogen of their own. A learned potential cooled each from a melt, at 30 K/ps from 1,900 to 700 K, at no pressure. Most compositions were cooled more slowly, but those like this one then tend to crystallise. 1 more of this film's cells was dropped for beginning to crystallise. r²SCAN relaxed the cells to zero pressure, though a cube keeps a shear stress of about 1 GPa, and aged them: it put a vacancy (neutral, and +2) or a proton at each O, or a hydride beside each metal atom, relaxed, undid that and relaxed again, and kept any form that was over 0.04 eV lower with no O–O or metal–metal bond. A wider search can still find lower ones. A sputtered or ALD film isn't made so, and its structure may differ.", "known_errors": "At three sites in r²SCAN with a whole hole, a 3×3×3 mesh in place of the four k-points changed the cross-section by 1% on average, and moved the edge and peaks by at most 0.1 eV, though a faint peak can come or go. No larger cell was tried, and no second code has repeated a spectrum.", "lab_check": "Six measured peaks of crystalline β-Ga₂O₃, In₂O₃ and Mg(OH)₂ were compared with our nearest ones. On the scale that we had fixed beforehand, from the highest peaks of ZnO and MgO, r²SCAN's with a whole hole were 1.0 eV off on average, or 30% of the peaks' spacing, which misses our bar of 15%. That matched different peaks of MgO, so after seeing the spectra we set the scale here on ZnO alone. On it the miss is 0.5 eV (15%) with a whole hole in either functional, which is no fresh test. Half a hole does as well on the oxides, but gives no separate first peak in the hydroxide. The heights weren't checked, and we found no measured spectrum of a film like these or of a defect.", "series": "O K edges: added H atoms in amorphous In–Zn oxide (In:Zn = 5:1)", "cell": {"name": "cell 6, site 101", "atoms_with_no_defect": "In60 Zn12 O102", "side_Å": 13.24, "film's_density_g/cm³": 6.63}, "charge": "+1", "hydrogen_is": "a hydroxyl", "atoms_within_4_Å_of_the_defect_or_described_below,_by_their_numbers_in_this_cell,_xyz_in_Å": "H 174: 0.00 0.00 0.00; O 120: 0.68 -0.37 0.61; O 138: -1.33 0.91 -0.95; O 97: -1.16 1.07 2.08; In 36: 0.93 1.33 2.06; In 41: -0.48 -1.62 2.08; In 19: 2.18 -1.52 -0.46; O 147: -1.94 -1.79 0.59; O 101: 1.19 -0.94 -2.24; In 48: 0.04 0.78 -2.69; In 9: -2.38 -0.85 -1.30; In 35: -2.04 2.26 0.56; O 137: 1.00 2.35 -1.78; O 140: 0.94 -0.49 3.32; O 82: 1.64 2.96 0.91; O 117: 3.47 0.36 -0.62; O 99: 1.33 -3.42 -0.97; In 56: 2.95 2.38 -1.08; O 77: -1.90 -0.20 -3.49; O 106: -1.70 -2.62 -2.47; O 111: 3.17 1.05 2.19", "O": "atom 120", "is": "a hydroxyl's O", "neighbours_(and_how_many_O_each_metal_has)": "In at 2.17 Å (6 O), In at 2.25 Å (6 O), In at 2.25 Å (5 O); H at 0.987 Å", "from_the_defect_Å": 0.99, "in_the_perfect_film": "In at 2.06 Å (6 O), In at 2.07 Å (5 O), In at 2.13 Å (5 O)", "moved_from_there_Å": 0.25, "initial-state_shift_in_r²SCAN_eV": 0.85, "of_which_the_change_from_the_perfect_film_eV": 1.47, "absorption_in_the_perfect_film": {"cross-section_in_Mb_at_every_0.5_eV_from_528_eV": {"r²SCAN, whole hole": "0.00 0.00 0.00 0.01 0.03 0.07 0.16 0.29 0.46 0.68 0.83 0.88 0.81 0.71 0.63 0.57 0.61 0.70 0.76 0.72 0.69 0.66 0.67 0.69 0.63 0.58 0.54 0.44 0.38 0.32 0.29 0.27 0.26 0.26 0.26 0.27 0.29 0.34 0.37 0.39 0.40", "r²SCAN, half a hole": "0.00 0.00 0.01 0.03 0.07 0.14 0.22 0.31 0.45 0.62 0.76 0.91 0.95 0.81 0.70 0.66 0.72 0.82 0.84 0.84 0.84 0.83 0.83 0.82 0.81 0.79 0.69 0.60 0.50 0.42 0.37 0.33 0.31 0.30 0.29 0.30 0.35 0.38 0.41 0.42 0.41", "LAK, whole hole": "0.00 0.00 0.00 0.01 0.03 0.08 0.17 0.29 0.45 0.65 0.81 0.87 0.82 0.74 0.63 0.56 0.59 0.68 0.72 0.69 0.66 0.63 0.62 0.65 0.61 0.56 0.52 0.43 0.37 0.32 0.28 0.27 0.26 0.26 0.26 0.27 0.29 0.33 0.37 0.39 0.40"}, "peaks_in_eV_(and_Mb)": {"r²SCAN, whole hole": "533.4 (0.88), 536.9 (0.76), 539.4 (0.69)", "r²SCAN, half a hole": "533.8 (0.96), 536.9 (0.84)", "LAK, whole hole": "533.5 (0.87), 536.9 (0.73), 539.5 (0.65)"}, "edge_eV": {"r²SCAN, whole hole": 531.36, "r²SCAN, half a hole": 531.2, "LAK, whole hole": 531.36}, "mean_energy_eV": {"r²SCAN, whole hole": 538.25, "r²SCAN, half a hole": 538.38, "LAK, whole hole": 538.24}}, "absorption_with_the_defect": {"cross-section_in_Mb_at_every_0.5_eV_from_528_eV": {"r²SCAN, whole hole": "0.00 0.00 0.00 0.00 0.00 0.00 0.00 0.00 0.01 0.03 0.09 0.19 0.35 0.59 0.81 0.89 0.86 0.97 1.18 1.19 1.15 1.27 1.25 1.05 0.87 0.75 0.65 0.59 0.50 0.37 0.32 0.32 0.33 0.31 0.28 0.27 0.29 0.30 0.28 0.28 0.29", "r²SCAN, half a hole": "0.00 0.00 0.00 0.00 0.00 0.00 0.00 0.01 0.03 0.07 0.12 0.20 0.32 0.52 0.72 0.78 0.70 0.65 0.70 0.76 0.91 1.17 1.38 1.46 1.43 1.30 1.12 1.04 0.79 0.54 0.44 0.44 0.45 0.40 0.36 0.36 0.37 0.34 0.33 0.33 0.35", "LAK, whole hole": "0.00 0.00 0.00 0.00 0.00 0.00 0.00 0.00 0.01 0.03 0.08 0.16 0.30 0.52 0.78 0.94 0.94 1.03 1.22 1.22 1.12 1.19 1.19 0.99 0.84 0.73 0.63 0.56 0.52 0.40 0.33 0.32 0.32 0.32 0.28 0.26 0.29 0.30 0.29 0.28 0.28"}, "peaks_in_eV_(and_Mb)": {"r²SCAN, whole hole": "537.2 (1.22), 538.7 (1.30)", "r²SCAN, half a hole": "535.4 (0.78), 539.5 (1.46)", "LAK, whole hole": "537.2 (1.25), 538.7 (1.22)"}, "edge_eV": {"r²SCAN, whole hole": 533.73, "r²SCAN, half a hole": 533.75, "LAK, whole hole": 533.85}, "mean_energy_eV": {"r²SCAN, whole hole": 539.23, "r²SCAN, half a hole": 539.88, "LAK, whole hole": 539.25}}, "change_from_the_perfect_film_eV": {"edge": {"r²SCAN, whole hole": 2.37, "r²SCAN, half a hole": 2.55, "LAK, whole hole": 2.49}, "mean energy": {"r²SCAN, whole hole": 0.99, "r²SCAN, half a hole": 1.5, "LAK, whole hole": 1.01}}, "run_times": ["r²SCAN ground state, with core levels and field gradients, in VASP, 2 runs (174 to 175 atoms): 584 to 717 s each on 16 vCPUs (AMD EPYC).", "r²SCAN single point with a core hole, and its absorption at that density, in VASP, 2 runs (174 to 175 atoms): 1,523 to 2,326 s each on 16 vCPUs (AMD EPYC).", "r²SCAN single point with half a core hole, and its absorption at that density, in VASP, 2 runs (174 to 175 atoms): 1,509 to 1,792 s each on 16 vCPUs (AMD EPYC, Intel Xeon).", "LAK single point with a core hole, and its absorption at that density, in VASP, 2 runs (174 to 175 atoms): 1,983 to 2,556 s each on 16 vCPUs (AMD EPYC).", "LAK ground state, with core levels and field gradients, in VASP, 2 runs (174 to 175 atoms): 592 to 874 s each on 16 vCPUs (AMD EPYC, Intel Xeon)."]}